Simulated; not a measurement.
{"formula": "V5Sb4", "space_group": "I4/m", "property": "surface energy and work function", "of": {"face": "(3 1 0)", "termination": "Sb, with V at 0.28 Å, Sb at 0.90 Å and V at 2.03 Å beneath it as cut"}, "method": {"name": "r²SCAN on a slab", "program": "dft", "known_error": "In our r²SCAN tests on four faces of Fe and Ni, work functions were 0.25 to 1.0 eV too low, and Fe's mean surface energy matched measurement; other magnets' are untested."}, "notes": ["Those differ slightly, which adds to the error of any difference between the runs, and can by itself fail a check.", "The slab was started in the crystal's magnetic order, and no other was tried at the face.", "The surface stress is rough: in our test on one face of a metal, it went from 0.8 to 1.9 N/m with the mesh and the thickness.", "The moments are sizes, for each element's outermost atoms, however deep those lie. Each is within a sphere whose radius is about 0.4 of its atom's shortest bond, so a change in that bond at the face changes the value by that alone.", "The cut isn't flat, but goes round some atoms.", "The cut breaks 10.5 V–Sb (2.72 Å) bonds per nm², for the two new faces together.", "The slab is bare and stoichiometric. A learned potential (PET-OMat) chose its cut and starting positions, from which r²SCAN relaxed it. A reconstruction may have been missed, and no other thickness was tried.", "The values leave out spin–orbit coupling.", "The remaining notes are on the crystal's structure and ground state.", "r²SCAN can give a metal moments that are too large, or that the real one lacks, and can choose the wrong order.", "r²SCAN's large moments on V made several metals' volumes over 5% too large in our tests."], "caution": "The crystal's structure or ground state is in some doubt; see the notes after the results.", "structure": {"cell": {"a": 10.223, "c": 3.531}, "sites": [["V", "2a", 0, 0, 0], ["V", "8h", 0.31, 0.3916, 0], ["Sb", "8h", 0.0695, 0.2779, 0]], "relaxed_in": "r²SCAN", "starting_structure": "a calculated one from the Materials Project", "slab": {"atoms": 36, "thickness_A": 12.9, "surface_cell": {"a": 3.53, "b": 16.26, "gamma": 83.8}}}, "values": {"surface_energy_J_per_m2": 0.73, "work_function_eV": 4.56, "tensile_surface_stress_averaged_over_directions_N_per_m": 0.8, "outer_atoms_move_out_from_slab_middle_A": {"Sb": 0.0}, "moment_within_spheres_of_topmost_atoms_μB": {"V": 1.99}, "their_moment_within_spheres_in_the_crystal_μB": {"V": 1.86}}, "ground_state": {"method": "r²SCAN", "program": "dft", "energy_above_hull_meV_per_atom": 65, "magnetic_order": "ferrimagnetic"}, "notes_on_the_results": {"notes": ["The remaining notes are on the crystal's structure and ground state.", "Against the structure on which the magnetic orders were first compared, the lowest one's relaxation strains the crystal by up to 2.4% and shifts atoms by up to 0.08 Å."]}, "run_times": {"this_property": ["The learned potential PET-OMat, first guess at the structure, which DFT may not use (9 atoms): 13 s on 4 vCPUs (AMD EPYC).", "The learned potential PET-OMat, screening and relaxations of candidate slabs, 3 runs (at most 96 atoms): from 44 s (1 face) to 4.1 min (14 faces) on 16 vCPUs (AMD EPYC), summing to 5.8 min.", "r²SCAN relaxation in a fixed cell, 2 runs (spin-polarised, cell with vacuum): 57 s (18 atoms, 55 k-points, 5 steps) and 2.4 min (27 atoms, 44 k-points, 8 steps) on 16 vCPUs (AMD EPYC).", "r²SCAN single point, 6 runs (spin-polarised): from 62 s (9 atoms, 1,152 k-points) to 3.1 min (36 atoms, 64 k-points, cell with vacuum) on 16 vCPUs (AMD EPYC), summing to 9.8 min.", "r²SCAN relaxation in a fixed cell (36 atoms, 33 k-points, spin-polarised, cell with vacuum, 5 steps): 27 min on 16 vCPUs (AMD EPYC).", "Together these used 12 vCPU-hours.", "These runs were for 3 cuts of its faces together."]}}